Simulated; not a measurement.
{"formula": "Na2PtBr5", "space_group": "Cmcm", "property": "Bader charges", "method": {"name": "r²SCAN+rVV10, with Bader's analysis of the density", "program": "our DFT code", "known_error": "In our tests on over 100 crystals, our DFT code's and VASP's mean charges of an element differed by 0.01 e in the median, and by about 0.3 e at most, in perchlorates, where our DFT code's match a calculation with all the electrons."}, "notes": ["Sites are numbered by element in the order of the structure's list, and are given only where an element's atoms differ by 0.05 e or more.", "A Bader charge is not an oxidation state: in a salt it's usually smaller, and in an alloy it also counts how the atoms share the space.", "Our own script averages the atoms' charges, and gives any maximum of the density on a bond between two like atoms of a non-metal or metalloid to those atoms.", "Electrons between the atoms, as in an electride, count as an atom's unless the density has a maximum there.", "The values leave out spin–orbit coupling."], "caution": "The crystal's structure or ground state is in some doubt; see the notes after the results.", "values": {"mean_charges_e": {"Na": 0.87, "Pt": 0.54, "Br": -0.46}, "charges_of_unlike_sites_e": {"Br1": -0.43, "Br2": -0.43, "Br3": -0.5}, "mean_basin_volumes_Å3": {"Na": 9.6, "Pt": 17.9, "Br": 37.4}}, "structure": {"cell": {"a": 5.573, "b": 13.104, "c": 12.768}, "sites": [["Na", "8f", 0, 0.1709, 0.0759], ["Pt", "4c", 0, 0.8111, 0.25], ["Br", "4c", 0, 0.3118, 0.25], ["Br", "8f", 0, 0.0563, 0.6154], ["Br", "8f", 0, 0.3225, 0.611]], "relaxed_in": "r²SCAN+rVV10", "starting_structure": "a calculated one from the Alexandria database"}, "ground_state": {"method": "r²SCAN+rVV10", "program": "our DFT code", "energy_above_hull_meV_per_atom": 68, "magnetic_order": "none"}, "notes_on_the_results": {"notes": ["The basins leave out 4% of the cell, where the density is under 0.001 electrons per bohr³.", "The remaining notes are on the crystal's structure and ground state.", "In our runs, under 1% of the halogen-rich crystals that began from a measured structure were metals without moments. So the real crystal may distort, split its valences or take moments, and have a gap, though HSE06 seldom opened one in such a metal's own structure."]}, "run_times": {"this_property": ["Our DFT code, r²SCAN+rVV10 single point with Bader charges (16 atoms, 192 k-points): 26 s on 16 vCPUs (Intel Xeon)."]}}